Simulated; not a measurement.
{"formula": "MgMnSi2O6", "space_group": "C2/c", "property": "infrared spectrum", "method": {"name": "r²SCAN+U (U = 1.7 eV on Mn), from the harmonic vibrations at Γ and the Born charges, with those charges from Berry phases, and with the electronic permittivity in HSE06", "program": "dft", "known_error": "In our tests of r²SCAN on 200 measured infrared and Raman lines of 41 crystals, half of the frequencies were within 1.6% and nine in ten within 7%, soft ones worst, but no intensity was compared with a measurement; none of those tests was on a magnet."}, "notes": ["In our tests HSE06's electronic permittivity was 5% below the measured one in MnO, and 7 to 25% below PBEsol+U's in four oxides.", "By symmetry, the optical modes are 14Ag + 16Bg, seen in Raman spectra alone; and 13Au + 14Bu, seen in infrared spectra alone.", "Only a few kinds of bond are examined in naming a mode's motion, so it may also stretch others.", "The lines are at their harmonic, transverse frequencies. Stability away from Γ wasn't calculated. Intensities are areas, averaged over directions and for a mole of the formula as it's written. A relative one has the largest as 100, and is null where symmetry forbids the line. Brackets give the direction of the field that is absorbed. Only the main shares of the kinetic energy are given.", "The remaining notes are on the crystal's structure and ground state.", "In our tests on oxides of divalent Mn or Ni, the gap in r²SCAN with a U was mostly too narrow, by up to 1.8 eV.", "r²SCAN+U can choose the wrong magnetic order, or give one to a crystal that really has none."], "caution": "Some of these results are doubtful; see the notes after them.", "structure": {"cell": {"a": 10.208, "b": 8.99, "c": 5.394, "beta": 112.45}, "sites": [["Mg", "4e", 0, 0.2588, 0.25], ["Mn", "4e", 0, 0.8977, 0.25], ["Si", "8f", 0.2065, 0.4125, 0.6916], ["O", "8f", 0.1193, 0.2608, 0.6426], ["O", "8f", 0.1225, 0.0979, 0.1764], ["O", "8f", 0.1542, 0.5261, 0.8768]], "relaxed_in": "r²SCAN+U (U = 1.7 eV on Mn)", "starting_structure": "a calculated one from the Materials Project"}, "values": {"infrared_active_lines": 27, "strongest_line_cm-1": 940, "its_intensity_km_per_mol": 1122, "total_intensity_km_per_mol": 7054, "highest_polar_longitudinal_frequency_cm-1": 1131, "lines": [{"frequency_cm-1": 104, "symmetry": "Ag", "relative_intensity": null, "raman_active": true, "kinetic_energy": "O 74%, Si 24%"}, {"frequency_cm-1": 114, "symmetry": "Bg", "relative_intensity": null, "raman_active": true, "kinetic_energy": "O 38%, Mn 33%, Si 27%"}, {"frequency_cm-1": 131, "symmetry": "Bg", "relative_intensity": null, "raman_active": true, "kinetic_energy": "O 63%, Mn 26%"}, {"frequency_cm-1": 139, "symmetry": "Bu (⊥ b)", "relative_intensity": 0, "raman_active": false, "kinetic_energy": "O 77%"}, {"frequency_cm-1": 157, "symmetry": "Bg", "relative_intensity": null, "raman_active": true, "kinetic_energy": "Mn 34%, Mg 32%, O 32%"}, {"frequency_cm-1": 162, "symmetry": "Ag", "relative_intensity": null, "raman_active": true, "kinetic_energy": "Mn 69%, O 19%"}, {"frequency_cm-1": 166, "symmetry": "Au (∥ b)", "relative_intensity": 13, "raman_active": false, "kinetic_energy": "O 52%, Mn 34%"}, {"frequency_cm-1": 179, "symmetry": "Ag", "relative_intensity": null, "raman_active": true, "kinetic_energy": "Mg 40%, O 37%, Si 22%"}, {"frequency_cm-1": 183, "symmetry": "Bu (⊥ b)", "relative_intensity": 3, "raman_active": false, "kinetic_energy": "Mn 56%, Mg 21%, O 17%"}, {"frequency_cm-1": 196, "symmetry": "Bg", "relative_intensity": null, "raman_active": true, "kinetic_energy": "O 39%, Mn 35%"}, {"frequency_cm-1": 232, "symmetry": "Bu (⊥ b)", "relative_intensity": 16, "raman_active": false, "kinetic_energy": "Mn 51%, O 32%"}, {"frequency_cm-1": 238, "symmetry": "Ag", "relative_intensity": null, "raman_active": true, "kinetic_energy": "O 54%, Si 24%, Mn 22%"}, {"frequency_cm-1": 243, "symmetry": "Au (∥ b)", "relative_intensity": 0, "raman_active": false, "kinetic_energy": "Mn 36%, Mg 35%, O 28%"}, {"frequency_cm-1": 244, "symmetry": "Bu (⊥ b)", "relative_intensity": 0, "raman_active": false, "kinetic_energy": "O 84%"}, {"frequency_cm-1": 247, "symmetry": "Bg", "relative_intensity": null, "raman_active": true, "kinetic_energy": "Mn 43%, Mg 33%, O 15%"}, {"frequency_cm-1": 265, "symmetry": "Au (∥ b)", "relative_intensity": 22, "raman_active": false, "kinetic_energy": "O 49%, Mg 36%"}, {"frequency_cm-1": 283, "symmetry": "Ag", "relative_intensity": null, "raman_active": true, "kinetic_energy": "O 47%, Mg 41%"}, {"frequency_cm-1": 296, "symmetry": "Bu (⊥ b)", "relative_intensity": 28, "raman_active": false, "kinetic_energy": "Mg 55%, O 24%, Mn 17%"}, {"frequency_cm-1": 299, "symmetry": "Ag", "relative_intensity": null, "raman_active": true, "kinetic_energy": "O 81%, Si 15%"}, {"frequency_cm-1": 300, "symmetry": "Bg", "relative_intensity": null, "raman_active": true, "kinetic_energy": "O 72%, Mg 16%"}, {"frequency_cm-1": 314, "symmetry": "Bu (⊥ b)", "relative_intensity": 4, "raman_active": false, "kinetic_energy": "O 86%"}, {"frequency_cm-1": 318, "symmetry": "Au (∥ b)", "relative_intensity": 0, "raman_active": false, "kinetic_energy": "O 87%"}, {"frequency_cm-1": 319, "symmetry": "Bg", "relative_intensity": null, "raman_active": true, "kinetic_energy": "O 53%, Mg 31%"}, {"frequency_cm-1": 333, "symmetry": "Ag", "relative_intensity": null, "raman_active": true, "kinetic_energy": "O 93%"}, {"frequency_cm-1": 337, "symmetry": "Bg", "relative_intensity": null, "raman_active": true, "kinetic_energy": "O 93%"}, {"frequency_cm-1": 382, "symmetry": "Au (∥ b)", "relative_intensity": 0, "raman_active": false, "kinetic_energy": "O 72%, Si 24%"}, {"frequency_cm-1": 393, "symmetry": "Ag", "relative_intensity": null, "raman_active": true, "kinetic_energy": "O 85%"}, {"frequency_cm-1": 395, "symmetry": "Bu (⊥ b)", "relative_intensity": 9, "raman_active": false, "kinetic_energy": "O 48%, Mg 37%"}, {"frequency_cm-1": 396, "symmetry": "Au (∥ b)", "relative_intensity": 12, "raman_active": false, "kinetic_energy": "O 90%"}, {"frequency_cm-1": 421, "symmetry": "Bu (⊥ b)", "relative_intensity": 28, "raman_active": false, "kinetic_energy": "O 81%"}, {"frequency_cm-1": 458, "symmetry": "Bg", "relative_intensity": null, "raman_active": true, "kinetic_energy": "O 53%, Si 36%"}, {"frequency_cm-1": 463, "symmetry": "Au (∥ b)", "relative_intensity": 1, "raman_active": false, "kinetic_energy": "O 70%, Si 26%"}, {"frequency_cm-1": 470, "symmetry": "Bg", "relative_intensity": null, "raman_active": true, "kinetic_energy": "O 45%, Mg 32%, Si 21%"}, {"frequency_cm-1": 477, "symmetry": "Au (∥ b)", "relative_intensity": 27, "raman_active": false, "kinetic_energy": "O 73%, Si 26%"}, {"frequency_cm-1": 492, "symmetry": "Bg", "relative_intensity": null, "raman_active": true, "kinetic_energy": "O 97%"}, {"frequency_cm-1": 492, "symmetry": "Ag", "relative_intensity": null, "raman_active": true, "kinetic_energy": "O 73%, Si 26%"}, {"frequency_cm-1": 501, "symmetry": "Bu (⊥ b)", "relative_intensity": 60, "raman_active": false, "kinetic_energy": "O 57%, Si 34%"}, {"frequency_cm-1": 517, "symmetry": "Au (∥ b)", "relative_intensity": 0, "raman_active": false, "kinetic_energy": "O 92%"}, {"frequency_cm-1": 539, "symmetry": "Bu (⊥ b)", "relative_intensity": 14, "raman_active": false, "kinetic_energy": "O 47%, Mg 33%, Si 18%"}, {"frequency_cm-1": 546, "symmetry": "Ag", "relative_intensity": null, "raman_active": true, "kinetic_energy": "O 60%, Si 38%"}, {"frequency_cm-1": 569, "symmetry": "Bg", "relative_intensity": null, "raman_active": true, "kinetic_energy": "O 61%, Mg 24%"}, {"frequency_cm-1": 614, "symmetry": "Bu (⊥ b)", "relative_intensity": 18, "raman_active": false, "kinetic_energy": "O 59%, Si 36%"}, {"frequency_cm-1": 649, "symmetry": "Ag", "relative_intensity": null, "raman_active": true, "kinetic_energy": "O 69%, Si 27%"}, {"frequency_cm-1": 723, "symmetry": "Bg", "relative_intensity": null, "raman_active": true, "kinetic_energy": "Si 83%, O 16%", "motion": "stretches Si–O"}, {"frequency_cm-1": 741, "symmetry": "Au (∥ b)", "relative_intensity": 0, "raman_active": false, "kinetic_energy": "Si 82%, O 17%", "motion": "stretches Si–O"}, {"frequency_cm-1": 881, "symmetry": "Bg", "relative_intensity": null, "raman_active": true, "kinetic_energy": "O 77%, Si 23%", "motion": "stretches Si–O"}, {"frequency_cm-1": 883, "symmetry": "Au (∥ b)", "relative_intensity": 42, "raman_active": false, "kinetic_energy": "O 77%, Si 22%", "motion": "stretches Si–O"}, {"frequency_cm-1": 933, "symmetry": "Ag", "relative_intensity": null, "raman_active": true, "kinetic_energy": "O 78%, Si 22%", "motion": "stretches Si–O"}, {"frequency_cm-1": 935, "symmetry": "Bu (⊥ b)", "relative_intensity": 95, "raman_active": false, "kinetic_energy": "O 78%, Si 22%", "motion": "stretches Si–O"}, {"frequency_cm-1": 940, "symmetry": "Bu (⊥ b)", "relative_intensity": 100, "raman_active": false, "kinetic_energy": "O 65%, Si 35%", "motion": "stretches Si–O"}, {"frequency_cm-1": 992, "symmetry": "Ag", "relative_intensity": null, "raman_active": true, "kinetic_energy": "O 60%, Si 40%", "motion": "stretches Si–O"}, {"frequency_cm-1": 998, "symmetry": "Au (∥ b)", "relative_intensity": 35, "raman_active": false, "kinetic_energy": "O 90%", "motion": "stretches Si–O"}, {"frequency_cm-1": 1011, "symmetry": "Bg", "relative_intensity": null, "raman_active": true, "kinetic_energy": "O 81%, Si 18%", "motion": "stretches Si–O"}, {"frequency_cm-1": 1021, "symmetry": "Ag", "relative_intensity": null, "raman_active": true, "kinetic_energy": "O 68%, Si 31%", "motion": "stretches Si–O"}, {"frequency_cm-1": 1025, "symmetry": "Bg", "relative_intensity": null, "raman_active": true, "kinetic_energy": "O 65%, Si 35%", "motion": "stretches Si–O"}, {"frequency_cm-1": 1030, "symmetry": "Bu (⊥ b)", "relative_intensity": 50, "raman_active": false, "kinetic_energy": "O 62%, Si 38%", "motion": "stretches Si–O"}, {"frequency_cm-1": 1054, "symmetry": "Au (∥ b)", "relative_intensity": 48, "raman_active": false, "kinetic_energy": "O 61%, Si 39%", "motion": "stretches Si–O"}]}, "ground_state": {"method": "r²SCAN+U", "program": "dft", "energy_above_hull_meV_per_atom": 33, "magnetic_order": "antiferromagnetic"}, "notes_on_the_results": {"notes": ["The second strongest line, at 935 cm⁻¹, is 95% as strong as the strongest, so a small error could make them change places.", "The Born charges, as means over directions and each element's atoms, are 2.08 for Mg, 2.36 for Mn, 3.24 for Si and −1.82 for O. A line's dipole needn't follow from the mean Born charges, since their principal values run from −2.91 to −1.12 for O.", "The remaining notes are on the crystal's structure and ground state.", "The crystal lies 33 meV per atom above another structure of this formula, one from the Materials Project in space group Pbca."]}, "run_times": {"this_property": ["r²SCAN+U finite-difference Γ-point phonons with their ground state (20 atoms, 45 k-points, spin-polarised): 14 min on 16 vCPUs (Intel Xeon).", "r²SCAN+U single point with Berry-phase polarisation, 31 runs (20 atoms, 80 k-points, spin-polarised): 7 to 47 s each on 16 vCPUs, summing to 11 min.", "HSE06 single point (20 atoms, 12 k-points, spin-polarised): 43 s on 16 vCPUs (Intel Xeon).", "HSE06 DFPT permittivity and Born charges with their ground state (20 atoms, 12 k-points, further k-points of its own for the field's response, spin-polarised): 7.5 min on 16 vCPUs (Intel Xeon).", "Together these used 8.8 vCPU-hours."]}}